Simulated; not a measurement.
{"material": "amorphous SiO₂/largely crystalline HfO₂ with an oxide layer of 75% Ag and 25% Mo", "family": "dipole layers between amorphous silica and largely crystalline hafnia", "design": {"dopant": "Mo", "codopant": "Ag", "share": 75}, "added_cations_1e14_per_cm2": {"Ag": 5.44, "Mo": 1.81}, "method": "Learned potentials made this structure. NEP89 quenched the two films, and PET-MAD relaxed them, and then, with every mass set to 25 u, melted the middle of the stack at 5000 K, held it at 3200 K for 4.5 ps, cooled it to 1400 K in 9 ps and then to 100 K, and relaxed it. r²SCAN at 500 eV (PAW, Γ point, dipole correction) then relaxed it for up to 12 steps, towards 0.12 eV/Å. Atoms tagged 0 stayed where the potentials put them, and those tagged 2 moved as one body. The undoped stacks' and crystalline oxides' values were calculated beforehand in the DFT code, with the same PAW files. A threshold shift is the vacuum step of a blank, which is the same stack with a layer of HfO₂, less this stack's.", "check_against_measurements": "This method missed its check: for six elements, differences between mean shifts were 0.32 V off, where 0.25 was allowed and predicting no change gives 0.44. That supports a large change's direction, and not its size. The other quantities are unchecked. No measured shift was compared for Ag. No measured shift was compared for Mo.", "limits": "There is no silicon channel, gate metal or fixed charge, and the layer was put at the interface by hand. The potentials have no explicit long-range electrostatics. PET-MAD's energies favour large dipoles more than r²SCAN's do, so it probably exaggerates differences between layers. The slab's free faces can set its gap. The melt's height is fixed by an assumed volume for each oxide, which the added thickness mostly repeats.", "note": "This is one small glass. Its step scatters from glass to glass by 0.6 to 1.2 V, depending on the layer, so only the mean of many is a prediction. A state's shares are as the DFT code divides it among the atoms, and another division would give other shares.", "zero_of_the_shifts": "The blank only adds HfO₂ to HfO₂, which should shift nothing, yet its vacuum step lies 0.26 ± 0.05 V from that of the stack with no layer, for an unknown cause. So the zero of these shifts is unsure by about that much, and those from the blank were mostly more negative than the measured ones.", "threshold_shift_of_all_cells_V": {"mean": -0.892, "standard_error": 0.084, "cells": 124, "mean_from_the_stack_with_no_layer": -0.617}, "r2SCAN": {"vacuum_step_hafnia_less_silica_eV": -0.714, "slab_gap_eV": 1.692, "highest_filled_state_shares": {"Si": 0.0, "O": 0.43, "Hf": 0.03, "Ag": 0.53, "Mo": 0.01}, "lowest_empty_state_shares": {"Si": 0.0, "O": 0.33, "Hf": 0.04, "Ag": 0.52, "Mo": 0.1}, "threshold_shift_V": -0.759, "largest_force_left_eV_per_angstrom": 0.891, "dopants": {"Ag": {"effective_coordination_number": 3.01, "oxygen_bond_angstrom": 2.255, "share_of_its_oxygens_on_Si": 0.06, "share_of_its_oxygens_on_Hf": 0.69}, "Mo": {"effective_coordination_number": 3.98, "oxygen_bond_angstrom": 1.784, "share_of_its_oxygens_on_Si": 0.0, "share_of_its_oxygens_on_Hf": 0.5}}, "Si_O_Si_bridges": 47, "oxygens_on_one_Si": 2, "O_O_bonds": 0}, "structure_from_the_learned_potentials": {"cell_angstrom": [10.5, 10.5, 29.0], "elements": "Si Si O O O O O Si O O Si O O O Si O O O Si O O Si Si O O O O Si O O O O Si O Si O Si O Si O O O O O Si O Si Si Si O O Si Si O O O O O O Si O O O O O Si O Si Si O Si O O O O Hf O Hf Hf Hf O O O O O O Hf Hf Hf O O O Hf Hf Hf O O O O O Hf O O O O Hf Hf O O Hf O Hf O O O Hf Hf O O O Hf Hf O O Hf O Hf Hf O Hf O Hf O O O O O O O O O O O O O O Ag O Ag Ag Ag O O O Mo Ag Ag O O O Mo", "tags": "00011101010000001100100100011011000111101101111110000000010110110001011022212212211211211212211211212222111122221212121212111122212211111111222211111111111111111", "positions_angstrom": [[7.484, 8.54, 6.15], [7.099, 0.85, 6.138], [1.597, 6.34, 5.808], [5.609, 0.47, 11.829], [5.593, 4.453, 12.081], [8.303, 10.474, 11.388], [4.735, 9.194, 8.816], [1.444, 7.947, 10.984], [6.748, 2.186, 5.272], [0.321, 0.645, 10.883], [2.865, 2.581, 6.275], [6.34, 3.605, 7.383], [8.898, 7.745, 6.197], [1.711, 3.65, 5.838], [1.023, 4.974, 6.449], [5.766, 0.5, 7.038], [2.968, 5.004, 12.431], [8.187, 4.746, 11.906], [5.43, 6.338, 5.913], [4.28, 2.982, 5.635], [7.129, 2.448, 11.04], [6.027, 9.98, 8.289], [9.657, 0.68, 7.969], [9.976, 2.958, 11.428], [5.428, 6.012, 7.528], [2.886, 7.628, 7.764], [1.308, 4.886, 8.051], [4.06, 3.998, 11.799], [1.501, 6.548, 10.168], [9.919, 5.189, 6.257], [6.674, 0.362, 9.458], [0.289, 5.272, 12.525], [6.574, 5.019, 8.165], [10.076, 2.051, 8.763], [5.82, 3.424, 5.842], [1.659, 2.819, 10.09], [6.939, 0.826, 10.974], [3.89, 2.512, 12.429], [1.734, 5.894, 13.009], [6.456, 7.503, 5.484], [3.722, 1.231, 10.166], [9.938, 5.049, 9.98], [7.07, 8.876, 7.698], [1.863, 7.461, 12.475], [6.89, 4.062, 11.187], [6.643, 4.739, 9.735], [9.747, 4.56, 11.515], [4.067, 1.018, 11.777], [9.682, 9.997, 10.637], [3.097, 2.569, 7.874], [2.08, 8.963, 5.678], [1.762, 10.338, 6.509], [2.645, 7.499, 6.16], [8.332, 1.097, 7.158], [2.472, 10.2, 7.952], [7.482, 9.965, 5.338], [10.321, 6.966, 8.208], [2.507, 8.852, 10.175], [4.007, 6.961, 5.47], [0.546, 5.836, 9.115], [3.078, 0.04, 12.577], [2.395, 1.121, 5.754], [9.431, 9.983, 9.038], [3.935, 3.853, 10.16], [0.201, 0.15, 6.838], [9.241, 6.435, 7.087], [7.943, 5.784, 7.778], [0.232, 2.147, 10.26], [3.154, 8.936, 8.686], [10.444, 8.628, 11.085], [3.137, 2.598, 9.484], [5.884, 4.93, 5.186], [5.649, 4.123, 21.798], [5.651, 7.624, 21.791], [8.177, 0.63, 21.992], [0.24, 7.447, 19.712], [8.174, 7.628, 21.989], [4.392, 0.623, 23.375], [5.406, 0.708, 19.703], [9.642, 4.126, 23.387], [2.922, 7.62, 21.982], [4.24, 2.38, 19.996], [4.255, 5.8, 19.878], [0.402, 0.636, 21.794], [6.666, 0.684, 18.152], [1.133, 6.978, 17.837], [4.394, 4.121, 23.381], [8.134, 2.42, 18.372], [2.854, 9.567, 18.381], [5.682, 2.375, 23.755], [4.042, 5.874, 16.515], [0.398, 4.124, 21.804], [9.643, 7.627, 23.376], [1.228, 7.446, 15.892], [0.04, 4.137, 19.628], [3.243, 2.369, 23.81], [1.555, 9.313, 19.995], [9.541, 2.356, 19.941], [0.434, 9.378, 23.738], [8.005, 9.596, 16.266], [1.811, 9.374, 22.271], [0.4, 7.622, 21.793], [2.926, 0.626, 21.985], [3.244, 9.371, 23.796], [9.57, 5.934, 19.876], [0.108, 0.587, 19.636], [5.493, 4.153, 19.718], [6.581, 5.45, 15.55], [8.493, 5.882, 23.809], [9.646, 0.627, 23.378], [5.653, 0.634, 21.796], [1.807, 2.374, 22.284], [1.634, 5.871, 20.142], [5.682, 9.374, 23.743], [1.529, 2.328, 20.181], [7.059, 5.876, 22.28], [2.747, 2.384, 18.607], [8.174, 4.127, 22.001], [1.549, 4.048, 18.213], [3.244, 5.876, 23.806], [5.361, 7.606, 19.694], [7.061, 9.378, 22.279], [9.561, 0.552, 14.228], [9.993, 7.848, 15.424], [7.859, 9.521, 18.351], [6.831, 2.465, 20.084], [4.391, 7.621, 23.37], [1.806, 5.871, 22.283], [8.495, 9.377, 23.807], [2.856, 5.728, 18.438], [0.433, 5.878, 23.755], [7.058, 2.377, 22.286], [4.31, 9.512, 19.839], [3.665, 7.667, 18.39], [6.818, 9.433, 20.148], [1.502, 0.72, 18.186], [6.678, 5.868, 20.142], [6.566, 7.88, 18.046], [9.54, 9.047, 19.413], [2.504, 9.005, 16.324], [8.495, 2.376, 23.814], [5.682, 5.875, 23.747], [0.434, 2.373, 23.758], [2.923, 4.122, 21.998], [9.203, 4.058, 18.114], [9.191, 0.658, 18.203], [5.036, 8.179, 16.321], [6.48, 3.926, 17.857], [8.056, 6.072, 18.108], [3.196, 9.804, 14.529], [8.285, 6.686, 15.415], [4.047, 3.991, 18.1], [8.176, 2.102, 16.236], [4.002, 0.759, 17.954], [8.157, 0.605, 15.274], [5.115, 0.808, 15.996], [0.989, 0.434, 13.3], [4.829, 3.234, 15.477], [6.637, 0.651, 14.396], [1.788, 6.036, 14.603], [5.335, 4.564, 16.431]]}, "structure_after_r2SCAN": {"cell_angstrom": [10.5, 10.5, 29.0], "elements": "Si Si O O O O O Si O O Si O O O Si O O O Si O O Si Si O O O O Si O O O O Si O Si O Si O Si O O O O O Si O Si Si Si O O Si Si O O O O O O Si O O O O O Si O Si Si O Si O O O O Hf O Hf Hf Hf O O O O O O Hf Hf Hf O O O Hf Hf Hf O O O O O Hf O O O O Hf Hf O O Hf O Hf O O O Hf Hf O O O Hf Hf O O Hf O Hf Hf O Hf O Hf O O O O O O O O O O O O O O Ag O Ag Ag Ag O O O Mo Ag Ag O O O Mo", "tags": "00011101010000001100100100011011000111101101111110000000010110110001011022212212211211211212211211212222111122221212121212111122212211111111222211111111111111111", "positions_angstrom": [[7.484, 8.54, 6.15], [7.099, 0.85, 6.138], [1.597, 6.34, 5.808], [5.739, 0.509, 11.838], [5.643, 4.404, 12.079], [8.376, 10.484, 11.353], [4.735, 9.194, 8.816], [1.465, 7.908, 10.968], [6.748, 2.186, 5.272], [0.402, 0.604, 10.834], [2.865, 2.581, 6.275], [6.34, 3.605, 7.383], [8.898, 7.745, 6.197], [1.711, 3.65, 5.838], [1.023, 4.974, 6.449], [5.766, 0.5, 7.038], [3.029, 4.961, 12.378], [8.227, 4.729, 11.891], [5.43, 6.338, 5.913], [4.28, 2.982, 5.635], [7.213, 2.46, 10.958], [6.027, 9.98, 8.289], [9.657, 0.68, 7.969], [10.016, 2.916, 11.412], [5.428, 6.012, 7.528], [2.886, 7.628, 7.764], [1.308, 4.886, 8.051], [4.12, 3.94, 11.777], [1.521, 6.519, 10.148], [9.919, 5.189, 6.257], [6.704, 0.352, 9.442], [0.336, 5.229, 12.479], [6.574, 5.019, 8.165], [10.076, 2.051, 8.763], [5.82, 3.424, 5.842], [1.707, 2.787, 10.091], [7.032, 0.838, 10.939], [3.927, 2.465, 12.422], [1.793, 5.829, 12.953], [6.456, 7.503, 5.484], [3.778, 1.186, 10.175], [9.948, 5.019, 9.96], [7.07, 8.876, 7.698], [1.919, 7.401, 12.444], [6.934, 4.054, 11.166], [6.652, 4.756, 9.735], [9.778, 4.512, 11.491], [4.185, 0.98, 11.776], [9.746, 9.976, 10.621], [3.097, 2.569, 7.874], [2.08, 8.963, 5.678], [1.762, 10.338, 6.509], [2.645, 7.499, 6.16], [8.332, 1.097, 7.158], [2.472, 10.2, 7.952], [7.482, 9.965, 5.338], [10.321, 6.966, 8.208], [2.519, 8.833, 10.175], [4.007, 6.961, 5.47], [0.543, 5.828, 9.107], [3.364, -0.098, 12.625], [2.395, 1.121, 5.754], [9.46, 9.967, 9.023], [4.003, 3.796, 10.142], [0.201, 0.15, 6.838], [9.241, 6.435, 7.087], [7.943, 5.784, 7.778], [0.281, 2.112, 10.246], [3.154, 8.936, 8.686], [10.469, 8.583, 11.064], [3.181, 2.55, 9.484], [5.884, 4.93, 5.186], [6.807, 3.363, 21.737], [6.809, 6.864, 21.731], [9.334, -0.13, 21.932], [1.314, 6.69, 19.705], [9.331, 6.868, 21.928], [5.55, -0.136, 23.315], [6.574, -0.065, 19.653], [10.8, 3.366, 23.326], [4.08, 6.86, 21.922], [5.391, 1.625, 19.954], [5.41, 5.094, 19.732], [1.56, -0.124, 21.733], [7.823, -0.107, 18.116], [2.263, 6.321, 17.844], [5.552, 3.362, 23.32], [9.251, 1.622, 18.27], [3.972, 8.8, 18.394], [6.84, 1.616, 23.694], [5.049, 5.05, 16.404], [1.556, 3.364, 21.744], [10.8, 6.867, 23.315], [1.811, 7.132, 16.125], [1.186, 3.333, 19.565], [4.401, 1.61, 23.749], [2.691, 8.537, 19.966], [10.652, 1.542, 19.845], [1.592, 8.618, 23.678], [8.448, 8.932, 16.056], [2.968, 8.614, 22.21], [1.558, 6.862, 21.733], [4.084, -0.133, 21.924], [4.401, 8.612, 23.736], [10.713, 5.127, 19.841], [1.192, -0.216, 19.562], [6.635, 3.408, 19.653], [7.578, 4.758, 15.406], [9.65, 5.122, 23.748], [10.804, -0.132, 23.318], [6.811, -0.126, 21.735], [2.964, 1.614, 22.223], [2.79, 5.165, 20.077], [6.84, 8.615, 23.682], [2.655, 1.639, 20.139], [8.216, 5.116, 22.22], [3.886, 1.648, 18.6], [9.332, 3.367, 21.94], [2.691, 3.316, 18.162], [4.402, 5.117, 23.746], [6.55, 6.871, 19.618], [8.219, 8.618, 22.218], [9.943, -0.257, 13.863], [10.522, 7.655, 16.677], [9.052, 8.726, 18.182], [7.971, 1.722, 19.998], [5.549, 6.861, 23.31], [2.964, 5.111, 22.222], [9.653, 8.617, 23.746], [3.982, 5.017, 18.338], [1.591, 5.118, 23.694], [8.216, 1.618, 22.225], [5.445, 8.743, 19.815], [4.878, 6.971, 18.198], [7.993, 8.65, 20.04], [2.63, -0.018, 18.192], [7.826, 5.104, 20.089], [7.754, 7.072, 17.985], [10.666, 8.363, 19.462], [3.286, 8.452, 16.311], [9.652, 1.616, 23.754], [6.84, 5.115, 23.687], [1.592, 1.614, 23.697], [4.081, 3.363, 21.937], [10.381, 3.222, 17.998], [10.341, -0.118, 18.011], [6.189, 7.362, 16.235], [7.602, 3.211, 17.762], [9.232, 5.216, 18.066], [3.607, 9.496, 14.523], [8.985, 6.372, 15.628], [5.18, 3.242, 18.048], [8.974, 1.333, 16.092], [5.119, -0.013, 17.963], [8.679, -0.076, 15.073], [5.807, 0.156, 15.943], [1.366, 0.043, 13.269], [5.942, 2.482, 15.39], [7.176, 0.105, 14.212], [1.824, 5.913, 14.556], [6.418, 3.818, 16.349]]}, "run_times": ["melt and quench of 2 cells with the learned potential PET-MAD, 64 runs (161 atoms): 1,907 to 6,423 s each on 4 vCPUs (AMD EPYC, Intel Xeon).", "r²SCAN relaxation, 124 runs (161 atoms): 119 to 1,151 s each on 16 vCPUs (AMD EPYC, Intel Xeon).", "HSE06 single point, 4 runs (161 atoms): 482 to 932 s each on 16 vCPUs (AMD EPYC, Intel Xeon)."]}